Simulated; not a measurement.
{"formula": "La2IrAl3", "space_group": "P6_3/mmc", "property": "optical response and colour of a metal", "method": {"name": "r²SCAN", "program": "dft", "known_error": "In our tests on 21 metals, its reflectance near 633 nm missed the measured one by 4 percentage points in the median, but by 19 to 28 in copper, TiN and AuAl₂, and in an earlier test by 38 in VN."}, "notes": ["The spectrum is that of independent particles, without local fields or spin–orbit coupling. The free electrons' damping isn't calculated, but taken as 0.1 eV. The transitions between bands are smeared by 0.1 eV, and their lifetimes, which would smooth peaks and dips, are left out.", "A reflectance is a flat surface's at normal incidence, and the colour is that of its mirror reflection in daylight. They and ε are means over polarisations. The film is free-standing and has that mean ε, and the sunlight is AM1.5G. The sphere is far smaller than the wavelength, and a value for a range is a mean over photon energy.", "These are the figures of the magnetic order that is given, and can change much with that order. The plasma energy and colour can be far off if the moments are false. r²SCAN misplaces the f levels of La, so the transitions from or to them are unreliable.", "The lowest plasmon is taken as the first energy at which ε₁ rises through zero with an ε₂ under 2, or under 5 if that zero is sharp. The strongest peak of energy loss can lie far higher. Over 8 eV ε₁ often grazes zero, so the plasmon can be many eV wide, and another zero could have counted. Its energy hasn't been tested against measurement."], "caution": "The crystal's structure or ground state is in some doubt; see the notes after the results.", "values": {"unscreened_plasma_energy_of_free_electrons_eV": 2.56, "least_unscreened_plasma_energy_over_polarisations_eV": 2.15, "polarisation_of_plasmon_and_onset": "along c", "lowest_plasmon_eV": 13.58, "interband_onset_eV": null, "reflectance_percent": {"450 nm": 57, "550 nm": 57, "633 nm": 58, "650 nm": 58}, "permittivity_at_633_nm": {"ε1": 5.9, "ε2": 32}, "interband_ε2": {"0.5 eV": 24, "0.75 eV": 32, "1 eV": 25, "1.25 eV": 24, "1.5 eV": 23, "2 eV": 31, "3 eV": 16, "5 eV": 8.4}, "colour_CIELAB": {"L*": 80, "a*": 1, "b*": 1, "C*": 2}, "sunlight_absorbed_by_an_opaque_piece_percent": 45, "daylight_through_a_10_nm_film_percent": 17, "width_of_hyperbolic_range_eV": 0.0, "absorption_of_a_small_sphere_in_water_um2_per_um3": {"400 to 700 nm": 12, "700 to 1350 nm": 3.6}, "mean_interband_ε2_from_800_to_2500_nm": 26}, "structure": {"cell": {"a": 5.814, "c": 8.687}, "sites": [["La", "4f", "1/3", "2/3", 0.0442], ["Ir", "2a", 0, 0, 0], ["Al", "6h", 0.8461, 0.6922, 0.25]], "relaxed_in": "r²SCAN", "starting_structure": "a calculated one from the Alexandria database"}, "ground_state": {"method": "r²SCAN", "program": "dft", "energy_above_hull_meV_per_atom": 20, "magnetic_order": "ferromagnetic", "kind_of_order_is_decided_in_this_method": false}, "notes_on_the_results": {"notes": ["The free electrons' plasma energy is 2.56 eV (2.1 across c and 3.2 along c). The plasmon is given for light polarised along c, where the crystal conducts best. That polarisation's ε₁ first rises through zero at 0.52 eV, but with an ε₂ of 22 that is too damped to count as a plasmon. The lowest zero that is sharp, or has little loss, is the plasmon at 13.58 eV.", "Up to 8 eV, the mean ε₂ of the transitions between bands has local peaks of 32 at 0.8 eV and 33 at 1.9 eV. For light polarised along c, the ε₂ of the transitions between bands is already over 1 at 0.3 eV, the lowest energy that is looked at, so no onset is given. A clear window, in which it stays under 1 just above the plasmon, is looked for only where the plasmon lies under 5 eV.", "At 633 nm, depending on the polarisation, it reflects 57% across c and 61% along c, a contrast of 4 points.", "The absorption of a small sphere of it in water has no strong, clear peak between 0.5 and 5 eV, but rises to 63 μm² per μm³ by 5 eV. The sphere's plasmon needs ε₁ near −3.5 and a small ε₂.", "From 2.02 eV to 2.58 eV, ε₁ is negative for one polarisation and positive for another, and that is the widest of several such stretches. But to count as hyperbolic it has to be larger in size than ε₂ in both, and no such range is 0.05 eV wide. Within that stretch it comes nearest at 2.22 eV, where ε is 1.7 + 26i across c and −1.7 + 26i along c.", "The remaining notes are on the crystal's structure and ground state.", "The magnetic order is undecided, since the lowest states are too close to rank with confidence. DFT often gives a metal weak moments that the real one lacks, so this one's may not be real."]}, "run_times": {"this_property": ["r²SCAN single point with independent-particle optics (12 atoms, 486 k-points, 181 bands, k·p interpolation between the k-points, spin-polarised): 81 s on 16 vCPUs (AMD EPYC)."]}}